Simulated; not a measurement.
{"formula": "EuPdSi3", "space_group": "I4mm", "property": "plasma frequency and Fermi velocity", "method": {"name": "r²SCAN", "program": "The DFT code and BoltzTraP2 26.3.1", "known_error": "In our tests on 28 metals, its plasma frequencies missed the measured ones by 13% in the median and were mostly too high, most of all in the magnets Fe and FeSn, at 1.7 and 2.6 times the measured."}, "notes": ["BoltzTraP2 interpolated the bands from 511 irreducible k-points. The sums over the Fermi surface are at 300 K, without spin–orbit coupling, averaged over magnetic domains. The plasma frequency is Drude's, unscreened. All electrons are taken to have one mean free path λ, which isn't calculated. Correlations that make electrons heavier are left out.", "These are the figures of the magnetic order that is given, and can change much with that order.", "The remaining notes are on the crystal's structure and ground state.", "r²SCAN puts Eu's filled 4f levels too high, which narrows the gap of a compound of divalent Eu or closes it, and its volume can be 5% too small. It also binds trivalent Eu too weakly, by about 0.6 eV for each Eu atom beyond its usual error, in our test against measurement.", "r²SCAN can choose the wrong magnetic order in a metal."], "caution": "The crystal's structure or ground state is in some doubt; see the notes after the results.", "values": {"plasma_frequency_eV": 4.31, "rms_fermi_velocity_1e5_m_per_s": 5.52, "resistivity_times_mean_free_path_1e-16_ohm_m2": 15.4, "lowest_plasma_frequency_eV": 3.32, "highest_plasma_frequency_eV": 4.72, "resistivity_times_mean_free_path_along_best_axis_1e-16_ohm_m2": 13.3, "resistivity_times_mean_free_path_along_worst_axis_1e-16_ohm_m2": 22.5}, "structure": {"cell": {"a": 4.273, "c": 9.82}, "sites": [["Eu", "2a", 0, 0, 0], ["Pd", "2a", 0, 0, 0.3541], ["Si", "2a", 0, 0, 0.6007], ["Si", "4b", 0, 0.5, 0.2392]], "relaxed_in": "r²SCAN", "starting_structure": "a calculated one from the Alexandria database"}, "ground_state": {"method": "r²SCAN", "program": "dft", "energy_above_hull_meV_per_atom": 7, "magnetic_order": "antiferromagnetic", "kind_of_order_is_decided_in_this_method": false}, "notes_on_the_results": {"notes": ["The plasma frequency is 4.72 eV in the ab plane and 3.32 along c, with a root mean square of 4.31. On their own k-mesh, these sums have 0.42 states per eV and atom at the Fermi level.", "The resistivity times λ is 13.3 × 10⁻¹⁶ Ω m² in the ab plane and 22.5 along c, with a harmonic mean of 15.4.", "The remaining notes are on the crystal's structure and ground state.", "The magnetic order is undecided, since the lowest states are too close to rank with confidence."]}, "run_times": {"this_property": ["r²SCAN single point with band energies, 5 runs (10 atoms, 512 k-points, spin-polarised): from 32 s (bands at 80 k-points) to 73 s (bands at 511 k-points) on 16 vCPUs (Intel Xeon), summing to 4.3 min.", "BoltzTraP2, band interpolation and Boltzmann transport, 3 runs (10 atoms, 22 bands): from 15 s (80 irreducible k-points) to 23 s (511 irreducible k-points) on 4 vCPUs (Intel Xeon), summing to 56 s.", "Together these used 73 vCPU-minutes."]}}